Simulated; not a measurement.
{"material": "amorphous SiO₂/largely crystalline HfO₂ with an oxide layer of 75% Gd and 25% In", "family": "dipole layers between amorphous silica and largely crystalline hafnia", "design": {"dopant": "Gd", "codopant": "In", "share": 25}, "added_cations_1e14_per_cm2": {"Gd": 5.44, "In": 1.81}, "method": "Learned potentials made this structure. NEP89 quenched the two films, and PET-MAD relaxed them, and then, with every mass set to 25 u, melted the middle of the stack at 5000 K, held it at 3200 K for 4.5 ps, cooled it to 1400 K in 9 ps and then to 100 K, and relaxed it. r²SCAN in VASP at 420 eV (PAW, Γ point, dipole correction) then relaxed it for up to 12 steps, towards 0.12 eV/Å. Atoms tagged 0 stayed where the potentials put them, and those tagged 2 moved as one body. A threshold shift is the vacuum step of a blank, which is the same stack with a layer of HfO₂, less this stack's. The learned potential is poor for open 4f shells, so it melted Y in place of Gd, and only the DFT relaxation tells the two apart. There Gd is trivalent, with its 4f electrons held in the core, so their levels are left out of the gap. Our DFT code has no PAW file of Eu, Gd or Yb with 4f in the core, so VASP calculated these cells. The undoped ones are our DFT code's.", "check_against_measurements": "This method missed its check: for six elements, differences between mean shifts were 0.32 V off, where 0.25 was allowed and predicting no change gives 0.44. That supports a large change's direction, and not its size. The other quantities are unchecked. Measured with Gd alone, in other stacks: about −0.35 V from a cap of unknown dose, though +0.11 V without the gate's silicon overlayer (Caraveo-Frescas et al., Applied Physics Letters, 2012). No measured shift was compared for In.", "limits": "There is no silicon channel, gate metal or fixed charge, and the layer was put at the interface by hand. The potentials have no explicit long-range electrostatics. PET-MAD's energies favour large dipoles more than r²SCAN's do, so it probably exaggerates differences between layers. The slab's free faces can set its gap. The melt's height is fixed by an assumed volume for each oxide, which the added thickness mostly repeats.", "note": "This is one small glass. Its step scatters from glass to glass by 0.6 to 1.2 V, depending on the layer, so only the mean of many is a prediction. A state's shares are of its weight inside VASP's PAW spheres, and another division would give other shares.", "zero_of_the_shifts": "The blank only adds HfO₂ to HfO₂, which should shift nothing, yet its vacuum step lies 0.26 ± 0.05 V from that of the stack with no layer, for an unknown cause. So the zero of these shifts is unsure by about that much, and those from the blank were mostly more negative than the measured ones.", "threshold_shift_of_all_cells_V": {"mean": -0.324, "standard_error": 0.075, "cells": 127, "mean_from_the_stack_with_no_layer": -0.064}, "r2SCAN": {"vacuum_step_hafnia_less_silica_eV": -0.786, "slab_gap_eV": 3.362, "highest_filled_state_shares": {"Si": 0.0, "O": 0.91, "Hf": 0.07, "In": 0.0, "Gd": 0.01}, "lowest_empty_state_shares": {"Si": 0.02, "O": 0.42, "Hf": 0.04, "In": 0.4, "Gd": 0.12}, "threshold_shift_V": -1.046, "largest_force_left_eV_per_angstrom": 0.099, "dopants": {"Gd": {"effective_coordination_number": 5.53, "oxygen_bond_angstrom": 2.32, "share_of_its_oxygens_on_Si": 0.55, "share_of_its_oxygens_on_Hf": 0.52}, "In": {"effective_coordination_number": 4.28, "oxygen_bond_angstrom": 2.116, "share_of_its_oxygens_on_Si": 0.75, "share_of_its_oxygens_on_Hf": 0.25}}, "Si_O_Si_bridges": 39, "oxygens_on_one_Si": 18, "O_O_bonds": 0}, "structure_from_the_learned_potentials": {"cell_angstrom": [10.5, 10.5, 29.0], "elements": "Si O O O O Si O Si O O O O O O O O Si O O O O Si Si O Si Si Si Si O O O O O O O O O Si O O O Si Si O O O Si O Si Si Si Si O O Si O O O O O O O Si Si O O Si Si O Si O O Hf O O O Hf O O Hf O Hf Hf Hf O O O Hf Hf Hf O O O O O O O O O O O Hf O Hf Hf O O O Hf Hf O Hf O Hf O O O O O Hf Hf O O O O O Hf O O O O Hf Hf O Hf O O O O O O O Hf Hf O O In O O O Gd O In Gd O Gd O Gd O Gd Gd O O O", "tags": "11111001100110100000000001110111011111111100100110011011011010110000000121211111112121121212121212212222112111111121222221222111221221112222122211111111111111111111", "positions_angstrom": [[1.8, 0.956, 14.994], [6.554, 6.662, 11.558], [9.007, 10.343, 12.552], [1.558, 5.927, 9.581], [3.942, 10.065, 10.313], [8.188, 0.898, 6.681], [1.486, 5.811, 5.033], [4.132, 3.575, 11.695], [0.503, 8.758, 12.016], [5.612, 6.841, 7.029], [10.018, 4.666, 8.292], [8.578, 2.672, 10.837], [8.41, 4.875, 12.225], [2.063, 1.444, 7.652], [8.882, 9.075, 10.228], [3.98, 1.221, 5.704], [5.26, 0.381, 6.275], [0.76, 6.857, 7.348], [5.217, 0.581, 7.875], [10.128, 4.132, 5.785], [8.543, 2.496, 7.008], [6.962, 6.324, 7.828], [1.515, 7.2, 5.942], [6.756, 0.891, 5.869], [4.861, 9.972, 8.983], [1.602, 4.94, 10.916], [10.156, 2.579, 10.516], [9.881, 1.153, 12.967], [9.312, 0.175, 5.707], [4.268, 1.977, 11.649], [6.416, 5.635, 9.156], [1.874, 6.095, 11.996], [3.102, 7.544, 6.155], [8.11, 3.114, 17.76], [9.064, 2.478, 13.352], [5.265, 4.424, 10.965], [6.299, 9.446, 9.57], [7.191, 6.1, 15.665], [1.495, 10.322, 9.845], [10.474, 1.852, 9.111], [4.225, 6.815, 10.427], [8.06, 3.284, 12.301], [1.259, 4.335, 5.746], [4.125, 8.691, 8.29], [8.759, 7.601, 12.482], [7.865, 5.227, 6.962], [2.407, 1.551, 6.022], [7.19, 6.156, 14.057], [7.746, 6.32, 12.579], [0.943, 5.465, 8.169], [9.067, 4.085, 7.041], [7.782, 9.158, 9.016], [6.562, 7.518, 16.186], [0.387, 9.993, 7.572], [9.387, 8.931, 11.773], [1.765, 9.998, 15.714], [1.448, 0.438, 5.326], [0.359, 1.593, 11.677], [2.9, 8.91, 12.982], [7.754, 7.709, 8.26], [0.263, 4.053, 10.825], [8.077, 10.421, 8.027], [5.563, 5.941, 10.505], [4.302, 8.856, 13.958], [0.643, 8.482, 5.389], [5.111, 9.277, 5.95], [0.287, 9.986, 5.948], [4.492, 8.036, 6.833], [2.027, 2.975, 5.288], [0.948, 0.635, 8.573], [1.867, 4.512, 7.249], [4.292, 9.383, 15.54], [8.464, 9.695, 22.429], [8.554, 2.602, 20.336], [4.583, 9.688, 23.915], [8.69, 6.152, 16.275], [1.084, 0.392, 20.216], [0.668, 9.045, 19.66], [2.776, 5.723, 20.312], [5.295, 0.097, 16.828], [8.703, 9.814, 20.373], [5.866, 8.119, 19.704], [0.629, 0.933, 23.526], [0.836, 9.242, 17.439], [7.348, 0.946, 22.146], [4.867, 6.52, 18.881], [6.085, 1.423, 18.478], [5.88, 0.941, 23.54], [8.379, 8.459, 16.78], [3.221, 6.179, 22.435], [2.985, 10.138, 20.33], [1.774, 9.681, 23.953], [2.747, 3.822, 10.844], [4.583, 6.182, 23.917], [1.809, 4.414, 18.093], [1.775, 6.178, 23.954], [9.46, 10.04, 17.66], [7.028, 6.194, 23.967], [1.778, 2.679, 23.953], [5.345, 9.845, 13.263], [4.633, 4.438, 21.952], [0.631, 7.931, 23.53], [4.629, 0.936, 21.954], [0.63, 4.431, 23.529], [1.136, 4.495, 20.003], [3.729, 0.947, 17.936], [4.586, 2.69, 23.908], [4.354, 7.238, 14.335], [6.136, 3.242, 17.24], [9.349, 8.019, 19.823], [2.971, 1.107, 13.887], [4.614, 0.792, 19.828], [8.319, 6.257, 20.389], [8.29, 4.302, 19.436], [9.876, 0.945, 21.942], [3.693, 2.686, 20.257], [9.88, 7.94, 21.946], [4.633, 7.93, 21.957], [9.833, 9.694, 23.9], [5.88, 4.441, 23.542], [8.466, 6.194, 22.435], [5.948, 9.938, 20.385], [7.351, 7.942, 22.149], [7.029, 2.692, 23.962], [7.026, 9.692, 23.959], [1.454, 6.384, 14.817], [4.386, 4.64, 19.571], [6.304, 4.275, 19.21], [2.102, 0.931, 22.138], [9.834, 6.189, 23.908], [10.094, 5.13, 18.983], [8.464, 2.695, 22.431], [3.219, 9.682, 22.436], [4.928, 9.038, 18.185], [2.35, 2.424, 17.906], [7.57, 8.11, 18.707], [9.878, 4.443, 21.946], [2.106, 7.929, 22.145], [7.351, 4.448, 22.151], [2.102, 4.43, 22.14], [10.002, 7.61, 17.972], [9.836, 2.691, 23.902], [5.882, 7.938, 23.544], [3.219, 2.682, 22.431], [1.81, 2.211, 16.013], [4.196, 3.645, 17.818], [3.044, 5.762, 13.716], [1.227, 0.659, 18.265], [2.082, 7.591, 17.252], [3.91, 4.004, 13.252], [2.582, 8.091, 10.593], [6.219, 4.909, 16.151], [1.02, 8.377, 14.13], [5.255, 1.511, 13.64], [1.126, 2.527, 19.864], [2.59, 0.608, 11.696], [5.564, 1.874, 15.813], [4.262, 7.41, 16.852], [10.113, 8.478, 15.624], [0.467, 6.014, 16.873], [8.163, 0.872, 18.769], [0.416, 0.786, 14.115], [6.616, 2.869, 12.752], [7.183, 10.13, 16.716]]}, "structure_after_r2SCAN": {"cell_angstrom": [10.5, 10.5, 29.0], "elements": "Si O O O O Si O Si O O O O O O O O Si O O O O Si Si O Si Si Si Si O O O O O O O O O Si O O O Si Si O O O Si O Si Si Si Si O O Si O O O O O O O Si Si O O Si Si O Si O O Hf O O O Hf O O Hf O Hf Hf Hf O O O Hf Hf Hf O O O O O O O O O O O Hf O Hf Hf O O O Hf Hf O Hf O Hf O O O O O Hf Hf O O O O O Hf O O O O Hf Hf O Hf O O O O O O O Hf Hf O O In O O O Gd O In Gd O Gd O Gd O Gd Gd O O O", "tags": "11111001100110100000000001110111011111111100100110011011011010110000000121211111112121121212121212212222112111111121222221222111221221112222122211111111111111111111", "positions_angstrom": [[1.9, 0.993, 15.025], [6.641, 6.718, 11.501], [9.061, 10.397, 12.577], [1.594, 5.922, 9.562], [3.952, 10.099, 10.307], [8.188, 0.898, 6.681], [1.486, 5.811, 5.033], [4.185, 3.604, 11.731], [0.534, 8.794, 12.013], [5.612, 6.841, 7.029], [10.018, 4.666, 8.292], [8.612, 2.724, 10.84], [8.492, 4.941, 12.228], [2.063, 1.444, 7.652], [8.879, 9.107, 10.244], [3.98, 1.221, 5.704], [5.26, 0.381, 6.275], [0.76, 6.857, 7.348], [5.217, 0.581, 7.875], [10.128, 4.132, 5.785], [8.543, 2.496, 7.008], [6.962, 6.324, 7.828], [1.515, 7.2, 5.942], [6.756, 0.891, 5.869], [4.861, 9.972, 8.983], [1.656, 4.948, 10.902], [10.18, 2.599, 10.494], [9.959, 1.201, 12.968], [9.312, 0.175, 5.707], [4.344, 2.007, 11.674], [6.407, 5.628, 9.146], [1.9, 6.108, 11.981], [3.102, 7.544, 6.155], [8.192, 3.136, 17.768], [9.16, 2.541, 13.347], [5.323, 4.474, 11.036], [6.297, 9.439, 9.562], [7.246, 6.122, 15.634], [1.503, 10.335, 9.842], [10.468, 1.859, 9.089], [4.258, 6.842, 10.445], [8.133, 3.351, 12.311], [1.259, 4.335, 5.746], [4.125, 8.691, 8.29], [8.793, 7.666, 12.512], [7.865, 5.227, 6.962], [2.407, 1.551, 6.022], [7.192, 6.198, 14.026], [7.793, 6.378, 12.566], [0.943, 5.465, 8.169], [9.067, 4.085, 7.041], [7.786, 9.159, 9.023], [6.624, 7.53, 16.194], [0.387, 9.993, 7.572], [9.42, 8.981, 11.783], [1.828, 10.036, 15.741], [1.448, 0.438, 5.326], [0.392, 1.616, 11.644], [2.923, 8.95, 13.008], [7.754, 7.709, 8.26], [0.321, 4.058, 10.795], [8.077, 10.421, 8.027], [5.6, 5.974, 10.515], [4.36, 8.872, 13.933], [0.643, 8.482, 5.389], [5.111, 9.277, 5.95], [0.287, 9.986, 5.948], [4.492, 8.036, 6.833], [2.027, 2.975, 5.288], [0.948, 0.635, 8.573], [1.867, 4.512, 7.249], [4.422, 9.461, 15.492], [8.608, 9.688, 22.424], [8.638, 2.61, 20.35], [4.727, 9.682, 23.91], [8.759, 6.2, 16.214], [1.199, 0.369, 20.223], [0.792, 9.03, 19.652], [2.894, 5.728, 20.346], [5.383, 0.127, 16.843], [8.845, 9.798, 20.413], [5.92, 8.163, 19.706], [0.773, 0.927, 23.521], [0.89, 9.246, 17.447], [7.492, 0.94, 22.14], [4.963, 6.545, 18.881], [6.13, 1.462, 18.45], [6.024, 0.934, 23.534], [8.436, 8.445, 16.815], [3.365, 6.172, 22.43], [3.118, 10.143, 20.33], [1.918, 9.674, 23.948], [2.813, 3.84, 10.841], [4.727, 6.176, 23.911], [2.026, 4.427, 18.21], [1.919, 6.172, 23.948], [9.512, 9.948, 17.794], [7.172, 6.188, 23.962], [1.922, 2.673, 23.947], [5.411, 9.784, 13.152], [4.777, 4.432, 21.946], [0.775, 7.925, 23.525], [4.773, 0.93, 21.949], [0.774, 4.425, 23.524], [1.236, 4.47, 20.057], [3.796, 0.95, 17.948], [4.73, 2.684, 23.903], [4.372, 7.265, 14.338], [6.241, 3.252, 17.226], [9.468, 8.023, 19.817], [3.102, 1.14, 13.953], [4.707, 0.828, 19.826], [8.532, 6.235, 20.389], [8.365, 4.293, 19.435], [10.02, 0.939, 21.937], [3.822, 2.694, 20.252], [10.024, 7.933, 21.941], [4.777, 7.924, 21.952], [9.977, 9.688, 23.895], [6.024, 4.434, 23.536], [8.61, 6.188, 22.43], [6.133, 10.015, 20.293], [7.495, 7.936, 22.144], [7.173, 2.686, 23.956], [7.17, 9.686, 23.953], [1.452, 6.42, 14.795], [4.444, 4.652, 19.497], [6.377, 4.305, 19.197], [2.246, 0.925, 22.133], [9.978, 6.183, 23.903], [10.207, 4.99, 18.94], [8.608, 2.689, 22.425], [3.363, 9.676, 22.431], [5.001, 9.058, 18.177], [2.445, 2.413, 17.936], [7.645, 8.092, 18.761], [10.022, 4.436, 21.94], [2.251, 7.923, 22.14], [7.495, 4.441, 22.145], [2.247, 4.424, 22.134], [10.083, 7.556, 17.977], [9.98, 2.684, 23.897], [6.026, 7.932, 23.538], [3.363, 2.676, 22.426], [1.854, 2.242, 16.053], [4.304, 3.615, 17.775], [3.054, 5.792, 13.72], [1.293, 0.659, 18.283], [2.116, 7.614, 17.212], [3.913, 4.032, 13.275], [2.572, 8.119, 10.602], [6.31, 4.912, 16.134], [1.053, 8.425, 14.155], [5.404, 1.453, 13.639], [1.265, 2.51, 19.907], [2.632, 0.644, 11.749], [5.7, 1.867, 15.814], [4.321, 7.428, 16.849], [10.149, 8.588, 15.652], [0.542, 5.955, 16.882], [8.187, 0.824, 18.866], [0.55, 0.845, 14.07], [6.697, 2.938, 12.783], [7.258, 10.117, 16.744]]}, "run_times": ["melt and quench of 2 cells with the learned potential PET-MAD, 64 runs (164 atoms): 2,525 to 8,018 s each on 4 vCPUs (AMD EPYC, Intel Xeon).", "r²SCAN relaxation in VASP, 128 runs (164 atoms): 1,011 to 12,956 s each on 16 vCPUs (AMD EPYC, Intel Xeon).", "HSE06 single point in VASP, 4 runs (164 atoms): 1,352 to 2,880 s each on 16 vCPUs (AMD EPYC)."]}